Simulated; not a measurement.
{"formula": "InGa4Al", "space_group": "C2/m", "property": "relaxed structure and formation energy", "method": {"name": "r²SCAN", "program": "dft", "known_error": "On alloys and other crystals with few anions or none in our tests, it missed measured formation enthalpies by 0.05 eV per atom and volumes by 1.5% on average. Its competing phases and elements may have used any of our builds. Put on one zero, their energies agreed within 0.13 meV per atom in nine of ten, but about one magnetic run in fifty ended in another state."}, "notes": ["A learned potential took the relaxation's first steps, and DFT finished it. No distortion of lower symmetry was looked for, except any that an order of spins or orbitals brings, so the crystal may be unstable against one.", "The hull is built from a list of measured and predicted phases of these elements, in the same method. Most of those were relaxed by a learned potential and then loosely by DFT, which in a few left the potential's cell as it was.", "The states at the Fermi level are averaged over about 0.1 eV.", "A label such as Ga1 counts that element's sites, in the structure's order.", "The formation energy is relative to tetragonal In, α-Ga and fcc Al.", "Our list of phases has no other structure of this formula, so none was compared."], "caution": "Some of these results are doubtful; see the notes after them.", "values": {"formation_energy_eV_per_atom": 0.11, "energy_above_hull_meV_per_atom": 110, "cohesive_energy_eV_per_atom": 2.78, "band_gap_eV": 0.0, "states_at_fermi_level_per_eV_per_atom": 0.36, "unenhanced_sommerfeld_coefficient_mJ_per_K2_per_mol_of_atoms": 0.86, "density_g_per_cm3": 5.86, "volume_Å3_per_atom": 19.88, "magnetic_order": "none", "dimensions_of_bonding": 3, "is_polar": false, "nearest_neighbours_Å": {"Ga–Ga": 2.59, "Ga–Al": 2.7, "In–Ga": 2.96}, "neighbours": {"In": "8 Ga (2 at 2.96, 4 at 3.07 and 2 at 3.17 Å) [distorted hexagonal bipyramid]", "Ga1": "4 Ga (1 at 2.59, 2 at 2.74 and 1 at 3.20 Å), 1 Al at 2.70 Å and 3 In (1 at 2.96 and 2 at 3.07 Å)", "Ga2": "5 Ga (4 at 2.59 to 2.82 and 1 at 3.20 Å), 3 Al (1 at 2.74 and 2 at 2.79 Å) and 1 In at 3.17 Å", "Al": "8 Ga (2 at 2.70, 2 at 2.74 and 4 at 2.79 Å) [distorted hexagonal bipyramid]"}, "shortest_distances_of_other_pairs_Å": {"In–Al": 3.72}, "lowest_mixture_of_other_formulas": [{"formula": "Ga", "share_of_atoms": 0.667}, {"formula": "Al", "share_of_atoms": 0.167}, {"formula": "In", "share_of_atoms": 0.167}], "energy_above_that_mixture_meV_per_atom": 110}, "structure": {"cell": {"a": 6.754, "b": 4.815, "c": 7.444, "beta": 99.79}, "sites": [["In", "2a", 0, 0, 0], ["Ga", "4i", 0.3194, 0, 0.7734], ["Ga", "4i", 0.3429, 0, 0.3484], ["Al", "2c", 0, 0, 0.5]], "relaxed_in": "r²SCAN", "before_relaxation": {"source": "a calculated one from the Alexandria database", "space_group": "C2/m", "cell": {"a": 6.857, "b": 4.762, "c": 7.678, "beta": 98.6}, "sites": [["In", "2a", 0, 0, 0], ["Ga", "4i", 0.3208, 0, 0.7769], ["Ga", "4i", 0.3409, 0, 0.3516], ["Al", "2c", 0, 0, 0.5]]}}, "notes_on_the_results": {"notes": ["In a separate calculation of its elastic constants at 0 K, a strain lowered the structure's energy, so it came out mechanically unstable. These values are for it undistorted.", "No moments survive from a start with parallel spins."]}, "run_times": {"relaxation_and_ground_state": ["The learned potential PET-MAD, first guess at the structure, which DFT may not use (6 atoms): 10 s on 4 vCPUs (Intel Xeon).", "r²SCAN single point, 4 runs (6 atoms): from 8 s (288 k-points, light settings) to 18 s (845 k-points) on 4 vCPUs (AMD EPYC), summing to 50 s.", "r²SCAN relaxation, 2 runs (6 atoms): 11 s (300 k-points, 9 steps) and 17 s (845 k-points, 6 steps) on 16 vCPUs (AMD EPYC).", "r²SCAN single point with band energies (6 atoms, 400 k-points, bands at 501 k-points): 9 s on 16 vCPUs (AMD EPYC).", "Together these used 14 vCPU-minutes."]}}